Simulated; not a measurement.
{"formula": "AlP", "space_group": "F-43m", "property": "an insulator's gap by self-consistent GW, with excitons in the screening", "method": {"name": "QSGW with the vertex, starting from the crystal as relaxed in r²SCAN", "program": "VASP 6.6.1; our DFT code", "as_run": ["QSGW with the vertex, by VASP on top of our DFT code's G₀W₀, on the structure that r²SCAN relaxed in our DFT code, without spin–orbit coupling or phonons. Starting from HSE06, the levels and orbitals are iterated in both G and the screening, first plainly and then with the attraction between electrons and holes in the screening."], "by_quantity": ["band gap, least direct gap: QSGW with the vertex"], "in_general": "Quasiparticle self-consistent GW, with a vertex that adds the attraction between electrons and holes to its screening, and so removes most of plain QSGW's excess. A like method missed measured gaps by 0.3 eV on average over 101 crystals (Großmann and colleagues, 2025). Spin–orbit coupling and phonons, which both narrow gaps, are left out. Our DFT code calculates the first step and VASP the further cycles. Our own scripts extrapolate the first step in plane waves and k-points, add the cycles' change, corrected for their coarse mesh, and interpolate onto denser bands."}, "notes": ["QSGW with the vertex, by VASP on top of our DFT code's G₀W₀, on the structure that r²SCAN relaxed in our DFT code, without spin–orbit coupling or phonons. Starting from HSE06, the levels and orbitals are iterated in both G and the screening, first plainly and then with the attraction between electrons and holes in the screening.", "The attraction between electrons and holes makes the electrons screen more strongly, and that is what narrows the gap."], "values": {"band_gap_by_QSGW_with_the_vertex_in_eV": 2.72, "least_direct_gap_by_QSGW_with_the_vertex_in_eV": 4.37}, "structure": {"cell": {"a": 5.479}, "sites": [["Al", "4a", 0, 0, 0], ["P", "4c", 0.25, 0.25, 0.25]], "relaxed_in": "r²SCAN", "starting_structure": "a measured one from the Crystallography Open Database"}, "notes_on_the_results": {"notes": ["Band gap by QSGW with the vertex: 2.72 eV, indirect, from Γ to X. The least direct gap is 4.37 eV, at Γ.", "Between the two edge states HSE06 gives a gap of 2.29 eV, one step of GW from it gives 2.85, QSGW gives 2.99 and QSGW with the vertex gives 2.72."], "on_the_method": {"caveats": ["The vertex's step is from 27 k-points, with 4 filled bands and 55 empty ones. The numerical error is about ±0.11 eV, its largest part from the first step's extrapolations."], "uncertainty_of_the_calculation": {"band gap": "0.11 eV"}}}, "run_times": {"this_calculation": ["Our DFT code, G₀W₀@HSE06 quasiparticle energies with their ground state, 2 runs (2 atoms, 97 bands, 100 eV screening cutoff): 9 s (4×4×4 k-mesh) and 18 s (128 k-points) on 4 vCPUs (Intel Xeon).", "Our DFT code, G₀W₀@r²SCAN quasiparticle energies with their ground state, 4 runs (2 atoms, 2×2×2 k-mesh): from 2 s (97 bands, 100 eV screening cutoff) to 2.3 min (1,380 bands, 600 eV screening cutoff) on 4 vCPUs, summing to 3.0 min.", "Our DFT code, r²SCAN single point with band energies, 2 runs (2 atoms, 6×6×6 k-mesh): 1 s (bands at 9 k-points) and 1 s (bands at 3 k-points) on 4 vCPUs."]}}